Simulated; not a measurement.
{"series": "Films of Ta3AlC2 (312 MAX phase) with diffuse faces", "what_changes": "the face and the current's direction", "about": "These values are gathered from the members' own records, and the series may have further members that aren't given here. A pair of members is compared in the methods that have both. The methods disagree on it if two put it in opposite orders, each by more than any stated margin, and it's otherwise too close to tell if one is within that margin. Signs are counted likewise. A percentage is null where the mean size is within the margin. Agreement between methods doesn't show that they're right.", "quantities": [{"quantity": "the resistivity at 10 nm and 295 K, in µΩ cm", "methods_and_checks": ["Plane-wave PAW DFT, on perfect crystals, each at its functional's own 0 K lattice. Each film or square line is a flawless single crystal at 295 K, with the bulk's bands, and with walls that are assumed to scatter every electron diffusely. Grain boundaries, liners, surface states and confinement are left out, so the narrowest widths only show that model's limit. It's solved in the relaxation-time approximation, in which each state takes the transport time of the nearest patch of the Fermi surface in the bulk's full Boltzmann solution for scattering by phonons. A mean is over 192 evenly spread orientations, as for long grains in series. This model passed its lab check on elemental metals' films. With diffuse faces the main method differed from 16 measured rises in resistivity of thin single-crystal films, of 6 elemental metals and nearly all from one laboratory, by 39% on average (12 too low), where our limit for passing is 50%, and gave about half of the one magnet's. It differed from 12 less certain values by a factor of 1.5 on average. An earlier study of this model missed a stricter limit on more films. Lines are unchecked. No compound has a firm check. The indices count a conventional cell whose a, b and c are 3.09, 3.09 and 19.19 Å."], "members": [{"member": "(0001), with the current along [11-20]", "r²SCAN": 47.6, "PBEsol": 43.2, "RPBE": 47.6}, {"member": "(0001), with the current at right angles to [11-20]", "r²SCAN": 47.6, "PBEsol": 43.2, "RPBE": 47.6}, {"member": "(10-10), with the current along [-12-10]", "r²SCAN": 55.6, "PBEsol": 51.3, "RPBE": 55.7}, {"member": "(10-10), with the current at right angles to [-12-10]", "r²SCAN": 78.7, "PBEsol": 72.4, "RPBE": 80.9}, {"member": "(11-20), with the current along [1-100]", "r²SCAN": 60.0, "PBEsol": 52.9, "RPBE": 58.6}, {"member": "(11-20), with the current at right angles to [1-100]", "r²SCAN": 78.7, "PBEsol": 71.4, "RPBE": 80.6}, {"member": "(10-11), with the current along [-12-10]", "r²SCAN": 55.5, "PBEsol": 51.2, "RPBE": 55.6}, {"member": "(10-11), with the current at right angles to [-12-10]", "r²SCAN": 78.3, "PBEsol": 71.8, "RPBE": 80.3}], "agreement": {"margin": 0.6, "all methods": {"on_each_member's_sign": {"agree": 8, "disagree": 0}, "on_each_pair's_order": {"agree": 23, "disagree": 0, "too_close_to_tell": 5}}, "PBEsol against r²SCAN": {"on_each_member's_sign": {"agree": 8, "disagree": 0}, "on_each_pair's_order": {"agree": 23, "disagree": 0, "too_close_to_tell": 5}, "mean_difference": -5.57, "mean_absolute_difference_as_percent_of_the_mean_size": 8.9, "mean_absolute_difference_in_changes_between_members_as_percent_of_their_mean_size": 9.7}, "RPBE against r²SCAN": {"on_each_member's_sign": {"agree": 8, "disagree": 0}, "on_each_pair's_order": {"agree": 23, "disagree": 0, "too_close_to_tell": 5}, "mean_difference": 0.612, "mean_absolute_difference_as_percent_of_the_mean_size": 1.5, "mean_absolute_difference_in_changes_between_members_as_percent_of_their_mean_size": 9.2}}}]}